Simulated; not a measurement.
{"formula": "ZrAs2Se", "space_group": "P4mm", "property": "plasma frequency and Fermi velocity", "method": {"name": "r²SCAN+rVV10", "program": "The DFT code and BoltzTraP2 26.3.1", "known_error": "In our tests on 28 metals, its plasma frequencies missed the measured ones by 13% in the median and were mostly too high, most of all in the magnets Fe and FeSn, at 1.7 and 2.6 times the measured."}, "notes": ["BoltzTraP2 interpolated the bands from 12026 irreducible k-points. The sums over the Fermi surface are at 300 K, without spin–orbit coupling. The plasma frequency is Drude's, unscreened. All electrons are taken to have one mean free path λ, which isn't calculated. Correlations that make electrons heavier are left out."], "caution": "Some of these results are doubtful; see the notes after them.", "structure": {"cell": {"a": 3.632, "c": 6.881}, "sites": [["Zr", "1a", 0, 0, 0], ["As", "2c", 0.5, 0, 0.3236], ["Se", "1b", 0.5, 0.5, 0.8394]], "relaxed_in": "r²SCAN+rVV10", "starting_structure": "a calculated one from the Alexandria database"}, "values": {"plasma_frequency_eV": 4.4, "rms_fermi_velocity_1e5_m_per_s": 10.6, "resistivity_times_mean_free_path_1e-16_ohm_m2": 29.4, "lowest_plasma_frequency_eV": 0.38, "highest_plasma_frequency_eV": 5.38, "resistivity_times_mean_free_path_along_best_axis_1e-16_ohm_m2": 19.7, "resistivity_times_mean_free_path_along_worst_axis_1e-16_ohm_m2": null}, "ground_state": {"method": "r²SCAN+rVV10", "program": "dft", "energy_above_hull_meV_per_atom": 127, "magnetic_order": "none"}, "notes_on_the_results": {"notes": ["The plasma frequency is 5.38 eV in the ab plane and 0.38 along c, with a root mean square of 4.40. On their own k-mesh, these sums have 0.15 states per eV and atom at the Fermi level.", "The resistivity times λ is 19.7 × 10⁻¹⁶ Ω m² in the ab plane and 2400 along c, with a harmonic mean of 29.4. A product of over 999 isn't given as a value, since it is only rough, and the k-mesh's noise can make it far too low.", "These figures aren't quite converged: between the two densest k-meshes that were used, the lowest, the middle and the highest plasma frequency differ by 0.01, 0.26 and 0.28 eV, and their root mean square by 5%.", "The remaining notes are on the crystal's structure and ground state.", "The crystal's relaxation began in space group Pm with 4 atoms in the primitive cell, and ended within 0.03 Å of the higher symmetry of space group P4mm."]}, "run_times": {"this_property": ["r²SCAN+rVV10 single point with band energies (4 atoms, 486 k-points, bands at 226 k-points): 34 s on 4 vCPUs (Intel Xeon).", "r²SCAN+rVV10 single point with band energies, 12 runs (4 atoms, 486 k-points): from 6 s (bands at 320 k-points) to 38 s (bands at 3,006 k-points) on 16 vCPUs, summing to 4.2 min.", "BoltzTraP2, band interpolation and Boltzmann transport, 3 runs (4 atoms, 2 bands): from 3 s (226 irreducible k-points) to 12 s (1,549 irreducible k-points) on 4 vCPUs (AMD EPYC), summing to 20 s.", "BoltzTraP2, band interpolation and Boltzmann transport, 2 runs (4 atoms, 2 bands): 45 s (4,238 irreducible k-points) and 7.2 min (12,026 irreducible k-points) on 32 vCPUs.", "Together these used 5.5 vCPU-hours."]}}